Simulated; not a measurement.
{"formula": "NbP2Se8", "space_group": "P-4n2", "property": "band gap under pressure", "method": {"name": "r²SCAN+rVV10, from cells of slightly less and more volume with the shape and atoms relaxed, at 0 K", "program": "dft", "known_error": "In our tests of r²SCAN on nine mostly stiff crystals without moments, the gap's dE/d ln V was on average 1.0 eV from the measured one and its dE/dP 7 meV per GPa, though a soft crystal's error per GPa can be many times that."}, "notes": ["The remaining notes are on the crystal's structure and ground state.", "The gap in r²SCAN+rVV10 is typically 20 to 30% too narrow, by our tests."], "values": {"gap_slope_with_pressure_meV_per_GPa": -106, "gap_slope_with_log_volume_eV": 1.6, "least_direct_gap_slope_with_log_volume_eV": 1.57, "hydrostatic_bulk_modulus_GPa": 15.2}, "structure": {"cell": {"a": 12.739, "c": 7.61}, "sites": [["Nb", "4f", 0.0809, 0.4191, 0.25], ["P", "8i", 0.078, 0.1727, 0.0745], ["Se", "8i", 0.0128, 0.772, 0.2977], ["Se", "8i", 0.0177, 0.8533, 0.8273], ["Se", "8i", 0.0619, 0.5653, 0.0009], ["Se", "8i", 0.1905, 0.2916, 0.0085]], "relaxed_in": "r²SCAN+rVV10", "starting_structure": "a guess, made by putting other elements into another crystal's structure, and relaxing or resizing it with learned potentials"}, "ground_state": {"method": "r²SCAN+rVV10", "program": "dft", "energy_above_hull_meV_per_atom": 0, "band_gap_eV": 1.15, "magnetic_order": "none"}, "notes_on_the_results": {"notes": ["With 2% less and more volume (steps of 0.02 in ln V), and the shape and atoms relaxed, the pressure changes by +0.33 and −0.28 GPa, which is a bulk modulus of 15.2 GPa. Each 1% of volume changes a by 0.20% and c by 0.61%.", "The r²SCAN+rVV10 gap changes by −34 meV when squeezed and by +30 meV when stretched, so dE/d ln V is 1.60 eV and dE/dP is −105.6 meV per GPa.", "The least direct gap changes by −33 meV when squeezed and by +30 meV when stretched, so its dE/d ln V is 1.57 eV and its dE/dP is −103.5 meV per GPa."]}, "run_times": {"this_property": ["r²SCAN+rVV10 relaxation in a fixed cell, 7 runs (44 atoms, 45 k-points): from 35 s (3 steps) to 3.0 min (7 steps) on 16 vCPUs, summing to 9.9 min.", "r²SCAN+rVV10 single point with band energies, 3 runs (44 atoms, 8 k-points, bands at 10 k-points): 27 to 33 s each on 16 vCPUs (Intel Xeon), summing to 92 s.", "Together these used 3.0 vCPU-hours."]}}